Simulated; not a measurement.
{"formula": "NbWCr4", "space_group": "F-43m", "property": "orbital make-up of the electronic states", "method": {"name": "r²SCAN, with Löwdin's projections of the states", "program": "our DFT code", "known_error": "In our tests on 61 crystals, our DFT code and VASP agreed within 0.05 eV on a centre and 1 point on a share nine times in ten, but another choice of orbitals often changes a share by 10 to 60% of itself, and typically moves a centre by 0.1 eV, or by 0.3 for an early metal's d and 0.7 for a metal's p."}, "notes": ["Our DFT code projects the states on free atoms' orbitals, made orthogonal by Löwdin's method, and our own script averages over energy, so counts and shares are approximate.", "A shell's centre is the mean energy of the middle 80% of its filled states, over all its element's atoms, and its marks are the means around their 10% and 90% points. Its count includes its share of the bonds, so a formally empty shell has one too.", "Energies are from the Fermi level, and states are counted down to −17 eV. A shell may have gaps between its marks, so its centre is a mean and needn't be a level. Weight in a distant band can pull a mark far out, and the centre too.", "Densities of states are of both spins, and are converged to about 5%, except beside narrow peaks and in dips. Those at the Fermi level are averaged over about 0.1 eV, so beside a steep edge they take in its tail.", "The rest of the states lies in shells that aren't named, such as most elements' outer s, or in no orbital, as between the atoms. Most metals' empty p shells aren't projected on, so their neighbours' counts and shares take in part of that weight.", "These states are calculated without spin–orbit coupling, which would split W 5d.", "The remaining notes are on the crystal's structure and ground state.", "r²SCAN puts the magnetic metals Cr, Fe and Co too low in energy beside many of their compounds, so one that has been made can seem unstable, most of all where that element is among its competing phases."], "caution": "The crystal's structure or ground state is in some doubt; see the notes after the results.", "values": {"filled_shells": {"Nb 4d": {"electrons_per_atom": 4.2, "centre_eV": -2.59, "lower_mark_eV": -4.6, "upper_mark_eV": -0.8}, "W 5d": {"electrons_per_atom": 4.8, "centre_eV": -2.66, "lower_mark_eV": -4.4, "upper_mark_eV": -0.9}, "Cr 3d": {"electrons_per_atom": 5.2, "centre_eV": -2.26, "lower_mark_eV": -4.2, "upper_mark_eV": -0.7}}, "states_at_the_fermi_level_per_eV_per_atom": 1.19, "mean_states_per_eV_per_atom_in_ranges_from_the_fermi_level": {"−1.5 to 0 eV": 0.85, "−0.3 to 0 eV": 1.01, "0 to 0.3 eV": 1.43, "0 to 1.5 eV": 1.29}, "shares_at_the_fermi_level_percent": {"Cr 3d": 63, "Nb 4d": 16, "W 5d": 15, "the rest": 6}, "states_at_the_fermi_level_per_eV_per_atom_of_its_element": {"Nb 4d": 1.13, "W 5d": 1.08, "Cr 3d": 1.12}}, "structure": {"cell": {"a": 6.839}, "sites": [["Nb", "4a", 0, 0, 0], ["W", "4c", 0.25, 0.25, 0.25], ["Cr", "16e", 0.6248, 0.6248, 0.6248]], "relaxed_in": "r²SCAN", "starting_structure": "a calculated one from the Alexandria database"}, "ground_state": {"method": "r²SCAN", "program": "our DFT code", "energy_above_hull_meV_per_atom": 238, "magnetic_order": "ferromagnetic", "kind_of_order_is_decided_in_this_method": false}, "notes_on_the_results": {"notes": ["Within 1.5 eV of the Fermi level the density of states, per eV and atom and averaged over about 0.1 eV, is highest (1.81) at +1.45 eV. Within 1.5 eV of the Fermi level it is lowest (0.36) at −0.95 eV.", "The remaining notes are on the crystal's structure and ground state.", "The magnetic order is undecided, since the lowest states are too close to rank with confidence. DFT often gives a metal weak moments that the real one lacks, so this one's may not be real.", "Spin–orbit coupling takes the ground state's largest spin moment from 0.18 to 0.11 μB."]}, "run_times": {"this_property": ["Our DFT code, r²SCAN single point with density of states (6 atoms, 9×9×9 k-mesh, 17×17×17 k-mesh for the density of states, spin-polarised): 2.0 min on 4 vCPUs (Intel Xeon)."]}}